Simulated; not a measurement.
{"material": "amorphous La₀.₈Hf₀.₂O₁.₆ on GaN", "family": "amorphous insulators on GaN and silicon carbide", "design": {"channel": "GaN", "host": "La", "guest": "Hf", "share": 0.2, "nitrogen": 0}, "what": "one periodic stack of amorphous La₀.₈Hf₀.₂O₁.₆ and GaN(0001), with two interfaces", "formula": "Ga120Hf7La28H18N120O65", "method": "Quenched from the melt with the learned potential PET-MAD, and partly relaxed in r²SCAN with the channel's inner planes held. The barriers use this stack's line-up, HSE06 edges for the channel, and dielectric-dependent PBE0 edges for the vibrating glass. The channel is two mirrored halves, whose backs are capped with hydrogen and face each other across a gap.", "check_against_measurements": {"summary": "Barriers for holes were compared with 18 photoemission values from three groups, mostly of simple oxides on GaN. A change of insulator within one group's values was 0.63 eV off, against 1.03 eV for predicting no change, but among the metal oxides alone it was hardly better than predicting no change. Barriers for electrons failed the same check (1.6 eV off, no better than no change), and oxynitrides, the interface's own dipole and the other properties are unchecked.", "properties": {"barrier for holes": {"bar": "missed, with an error in a change of 0.63 eV, where 0.5 was allowed and predicting no change gives 1.03", "least_change_taken_as_resolved": "0.65 eV"}}, "failed": {"barrier for electrons": "an error in a change of 1.63 eV, against a bar of 0.50 and 1.60 for predicting no change"}}, "known_limit": "Against 12 measured cases on GaN and SiC, ten of this method's conduction edges were within about 0.8 eV, as often high as low. MgO's was about 3 eV too low, and that of an oxide of Al and Ti 1.5 eV too high. So a change in the barrier for electrons between insulators was no better than predicting none.", "caveats": ["By our own rule, a cell is partly crystallised if its cations' strongest Bragg peak is over half a perfect crystal's. Glassy ones have 0.15 to 0.4 of it, and some lie between.", "The hybrid's gaps of these glasses can miss those of real films by about 2 eV either way. Silica's is 9.9 eV against a measured 8.9 (Afanas'ev and Stesmans, 2000), and MgO's barriers on GaN are 2.3 eV for holes and 0.1 for electrons, against a measured 1.2 and 2.8 (Supardan and colleagues, 2019)."], "against_photoemission": "This very pair wasn't compared. In the check's La₂O₃ on GaN, the barrier for holes is 0.97 eV below one group's measured value. This design may miss by another amount.", "quench_ps": 13.8, "partly_crystallised": false, "strongest_bragg_peak_of_the_cations": 0.339, "barriers_ev": {"electrons": 2.086, "holes": 0.126}, "r2scan_gap_at_one_k_point_ev": 1.487, "largest_force_left_ev_angstrom": 0.152, "structure_from_learned_potential": {"lattice_angstrom": [[9.567, 5.524, 0.0], [-9.567, 5.524, 0.0], [0.0, 0.0, 46.171]], "sites_fractional": [["Ga", 0.9991, 0.4952, 0.5985], ["Ga", 0.1643, 0.8342, 0.6098], ["Ga", 0.9971, 0.997, 0.6095], ["Ga", 0.1762, 0.3423, 0.6082], ["Ga", 0.3378, 0.669, 0.6002], ["Ga", 0.3356, 0.1676, 0.6004], ["Ga", 0.5093, 0.5009, 0.6088], ["Ga", 0.6641, 0.8262, 0.6082], ["Ga", 0.5092, 0.0071, 0.6107], ["Ga", 0.6732, 0.3309, 0.6077], ["Ga", 0.8362, 0.6671, 0.6107], ["Ga", 0.8345, 0.161, 0.6052], ["N", 0.1677, 0.6664, 0.594], ["N", 0.336, 0.9985, 0.5953], ["N", 0.1676, 0.1691, 0.5947], ["N", 0.343, 0.5045, 0.593], ["N", 0.5013, 0.839, 0.594], ["N", 0.5057, 0.3322, 0.5935], ["N", 0.6715, 0.6635, 0.5935], ["N", 0.831, 0.9924, 0.5931], ["N", 0.6695, 0.1654, 0.5926], ["N", 0.8354, 0.5014, 0.5932], ["N", 0.0012, 0.8332, 0.5945], ["N", 0.0052, 0.3315, 0.5926], ["Ga", 0.1672, 0.6687, 0.5498], ["Ga", 0.3342, 0.9981, 0.5515], ["Ga", 0.1644, 0.1659, 0.5512], ["Ga", 0.335, 0.4989, 0.5505], ["Ga", 0.5033, 0.8368, 0.551], ["Ga", 0.5024, 0.335, 0.5507], ["Ga", 0.6678, 0.6666, 0.5518], ["Ga", 0.833, 0.9979, 0.5514], ["Ga", 0.6665, 0.1664, 0.5511], ["Ga", 0.8309, 0.501, 0.5506], ["Ga", 0.999, 0.833, 0.5523], ["Ga", 0.0002, 0.3308, 0.55], ["N", 0.0, 0.5, 0.5376], ["N", 0.1667, 0.8333, 0.5376], ["N", 0.0, 0.0, 0.5376], ["N", 0.1667, 0.3333, 0.5376], ["N", 0.3333, 0.6667, 0.5376], ["N", 0.3333, 0.1667, 0.5376], ["N", 0.5, 0.5, 0.5376], ["N", 0.6667, 0.8333, 0.5376], ["N", 0.5, 0.0, 0.5376], ["N", 0.6667, 0.3333, 0.5376], ["N", 0.8333, 0.6667, 0.5376], ["N", 0.8333, 0.1667, 0.5376], ["Ga", 0.0, 0.5, 0.4952], ["Ga", 0.1667, 0.8333, 0.4952], ["Ga", 0.0, 0.0, 0.4952], ["Ga", 0.1667, 0.3333, 0.4952], ["Ga", 0.3333, 0.6667, 0.4952], ["Ga", 0.3333, 0.1667, 0.4952], ["Ga", 0.5, 0.5, 0.4952], ["Ga", 0.6667, 0.8333, 0.4952], ["Ga", 0.5, 0.0, 0.4952], ["Ga", 0.6667, 0.3333, 0.4952], ["Ga", 0.8333, 0.6667, 0.4952], ["Ga", 0.8333, 0.1667, 0.4952], ["N", 0.1667, 0.6667, 0.4813], ["N", 0.3333, 1.0, 0.4813], ["N", 0.1667, 0.1667, 0.4813], ["N", 0.3333, 0.5, 0.4813], ["N", 0.5, 0.8333, 0.4813], ["N", 0.5, 0.3333, 0.4813], ["N", 0.6667, 0.6667, 0.4813], ["N", 0.8333, 1.0, 0.4813], ["N", 0.6667, 0.1667, 0.4813], ["N", 0.8333, 0.5, 0.4813], ["N", 0.0, 0.8333, 0.4813], ["N", 1.0, 0.3333, 0.4813], ["Ga", 0.1667, 0.6667, 0.4389], ["Ga", 0.3333, 1.0, 0.4389], ["Ga", 0.1667, 0.1667, 0.4389], ["Ga", 0.3333, 0.5, 0.4389], ["Ga", 0.5, 0.8333, 0.4389], ["Ga", 0.5, 0.3333, 0.4389], ["Ga", 0.6667, 0.6667, 0.4389], ["Ga", 0.8333, 1.0, 0.4389], ["Ga", 0.6667, 0.1667, 0.4389], ["Ga", 0.8333, 0.5, 0.4389], ["Ga", 0.0, 0.8333, 0.4389], ["Ga", 1.0, 0.3333, 0.4389], ["N", 0.0, 0.5, 0.4251], ["N", 0.1667, 0.8333, 0.4251], ["N", 0.0, 0.0, 0.4251], ["N", 0.1667, 0.3333, 0.4251], ["N", 0.3333, 0.6667, 0.4251], ["N", 0.3333, 0.1667, 0.4251], ["N", 0.5, 0.5, 0.4251], ["N", 0.6667, 0.8333, 0.4251], ["N", 0.5, 0.0, 0.4251], ["N", 0.6667, 0.3333, 0.4251], ["N", 0.8333, 0.6667, 0.4251], ["N", 0.8333, 0.1667, 0.4251], ["Ga", 0.0, 0.5, 0.3827], ["Ga", 0.1667, 0.8333, 0.3827], ["Ga", 0.0, 0.0, 0.3827], ["Ga", 0.1667, 0.3333, 0.3827], ["Ga", 0.3333, 0.6667, 0.3827], ["Ga", 0.3333, 0.1667, 0.3827], ["Ga", 0.5, 0.5, 0.3827], ["Ga", 0.6667, 0.8333, 0.3827], ["Ga", 0.5, 0.0, 0.3827], ["Ga", 0.6667, 0.3333, 0.3827], ["Ga", 0.8333, 0.6667, 0.3827], ["Ga", 0.8333, 0.1667, 0.3827], ["N", 0.1667, 0.6667, 0.3688], ["N", 0.3333, 1.0, 0.3688], ["N", 0.1667, 0.1667, 0.3688], ["N", 0.3333, 0.5, 0.3688], ["N", 0.5, 0.8333, 0.3688], ["N", 0.5, 0.3333, 0.3688], ["N", 0.6667, 0.6667, 0.3688], ["N", 0.8333, 1.0, 0.3688], ["N", 0.6667, 0.1667, 0.3688], ["N", 0.8333, 0.5, 0.3688], ["N", 0.0, 0.8333, 0.3688], ["N", 1.0, 0.3333, 0.3688], ["H", 0.3333, 1.0, 0.3467], ["H", 0.1667, 0.1667, 0.3467], ["H", 0.3333, 0.5, 0.3467], ["H", 0.5, 0.8333, 0.3467], ["H", 0.6667, 0.6667, 0.3467], ["H", 0.6667, 0.1667, 0.3467], ["H", 0.8333, 0.5, 0.3467], ["H", 0.0, 0.8333, 0.3467], ["H", 1.0, 0.3333, 0.3467], ["Ga", 0.0008, 0.4967, 0.9995], ["Ga", 0.1592, 0.8251, 0.0007], ["Ga", 0.0004, 0.0001, 0.0094], ["Ga", 0.1668, 0.3345, 0.9987], ["Ga", 0.3327, 0.666, 0.998], ["Ga", 0.3395, 0.1672, 0.998], ["Ga", 0.4996, 0.4988, 0.0015], ["Ga", 0.6578, 0.8263, 0.0011], ["Ga", 0.4974, 0.9955, 0.9973], ["Ga", 0.6742, 0.3357, 0.9994], ["Ga", 0.8304, 0.6729, 0.9992], ["Ga", 0.8362, 0.1575, 0.9993], ["N", 0.1672, 0.6627, 0.0136], ["N", 0.3307, 0.9972, 0.0123], ["N", 0.1711, 0.1683, 0.0125], ["N", 0.3325, 0.4996, 0.0135], ["N", 0.4949, 0.8317, 0.014], ["N", 0.5027, 0.3316, 0.0135], ["N", 0.663, 0.6641, 0.0147], ["N", 0.8282, 0.9906, 0.0157], ["N", 0.668, 0.1627, 0.0114], ["N", 0.837, 0.5062, 0.0131], ["N", 0.998, 0.8321, 0.0157], ["N", 0.9988, 0.3283, 0.0137], ["Ga", 0.1672, 0.6655, 0.0559], ["Ga", 0.3336, 0.9997, 0.0553], ["Ga", 0.1702, 0.1699, 0.0568], ["Ga", 0.3334, 0.501, 0.0559], ["Ga", 0.4984, 0.833, 0.056], ["Ga", 0.5008, 0.3332, 0.056], ["Ga", 0.6666, 0.6665, 0.0567], ["Ga", 0.8305, 0.999, 0.0578], ["Ga", 0.6664, 0.1658, 0.0552], ["Ga", 0.8342, 0.501, 0.0557], ["Ga", 0.9996, 0.8307, 0.0578], ["Ga", 0.9999, 0.3329, 0.0559], ["N", 0.0, 0.5, 0.0701], ["N", 0.1667, 0.8333, 0.0701], ["N", 0.0, 0.0, 0.0701], ["N", 0.1667, 0.3333, 0.0701], ["N", 0.3333, 0.6667, 0.0701], ["N", 0.3333, 0.1667, 0.0701], ["N", 0.5, 0.5, 0.0701], ["N", 0.6667, 0.8333, 0.0701], ["N", 0.5, 0.0, 0.0701], ["N", 0.6667, 0.3333, 0.0701], ["N", 0.8333, 0.6667, 0.0701], ["N", 0.8333, 0.1667, 0.0701], ["Ga", 0.0, 0.5, 0.1125], ["Ga", 0.1667, 0.8333, 0.1125], ["Ga", 0.0, 0.0, 0.1125], ["Ga", 0.1667, 0.3333, 0.1125], ["Ga", 0.3333, 0.6667, 0.1125], ["Ga", 0.3333, 0.1667, 0.1125], ["Ga", 0.5, 0.5, 0.1125], ["Ga", 0.6667, 0.8333, 0.1125], ["Ga", 0.5, 0.0, 0.1125], ["Ga", 0.6667, 0.3333, 0.1125], ["Ga", 0.8333, 0.6667, 0.1125], ["Ga", 0.8333, 0.1667, 0.1125], ["N", 0.1667, 0.6667, 0.1264], ["N", 0.3333, 1.0, 0.1264], ["N", 0.1667, 0.1667, 0.1264], ["N", 0.3333, 0.5, 0.1264], ["N", 0.5, 0.8333, 0.1264], ["N", 0.5, 0.3333, 0.1264], ["N", 0.6667, 0.6667, 0.1264], ["N", 0.8333, 1.0, 0.1264], ["N", 0.6667, 0.1667, 0.1264], ["N", 0.8333, 0.5, 0.1264], ["N", 0.0, 0.8333, 0.1264], ["N", 1.0, 0.3333, 0.1264], ["Ga", 0.1667, 0.6667, 0.1688], ["Ga", 0.3333, 1.0, 0.1688], ["Ga", 0.1667, 0.1667, 0.1688], ["Ga", 0.3333, 0.5, 0.1688], ["Ga", 0.5, 0.8333, 0.1688], ["Ga", 0.5, 0.3333, 0.1688], ["Ga", 0.6667, 0.6667, 0.1688], ["Ga", 0.8333, 1.0, 0.1688], ["Ga", 0.6667, 0.1667, 0.1688], ["Ga", 0.8333, 0.5, 0.1688], ["Ga", 0.0, 0.8333, 0.1688], ["Ga", 1.0, 0.3333, 0.1688], ["N", 0.0, 0.5, 0.1826], ["N", 0.1667, 0.8333, 0.1826], ["N", 0.0, 0.0, 0.1826], ["N", 0.1667, 0.3333, 0.1826], ["N", 0.3333, 0.6667, 0.1826], ["N", 0.3333, 0.1667, 0.1826], ["N", 0.5, 0.5, 0.1826], ["N", 0.6667, 0.8333, 0.1826], ["N", 0.5, 0.0, 0.1826], ["N", 0.6667, 0.3333, 0.1826], ["N", 0.8333, 0.6667, 0.1826], ["N", 0.8333, 0.1667, 0.1826], ["Ga", 0.0, 0.5, 0.225], ["Ga", 0.1667, 0.8333, 0.225], ["Ga", 0.0, 0.0, 0.225], ["Ga", 0.1667, 0.3333, 0.225], ["Ga", 0.3333, 0.6667, 0.225], ["Ga", 0.3333, 0.1667, 0.225], ["Ga", 0.5, 0.5, 0.225], ["Ga", 0.6667, 0.8333, 0.225], ["Ga", 0.5, 0.0, 0.225], ["Ga", 0.6667, 0.3333, 0.225], ["Ga", 0.8333, 0.6667, 0.225], ["Ga", 0.8333, 0.1667, 0.225], ["N", 0.1667, 0.6667, 0.2389], ["N", 0.3333, 1.0, 0.2389], ["N", 0.1667, 0.1667, 0.2389], ["N", 0.3333, 0.5, 0.2389], ["N", 0.5, 0.8333, 0.2389], ["N", 0.5, 0.3333, 0.2389], ["N", 0.6667, 0.6667, 0.2389], ["N", 0.8333, 1.0, 0.2389], ["N", 0.6667, 0.1667, 0.2389], ["N", 0.8333, 0.5, 0.2389], ["N", 0.0, 0.8333, 0.2389], ["N", 1.0, 0.3333, 0.2389], ["H", 0.3333, 1.0, 0.261], ["H", 0.1667, 0.1667, 0.261], ["H", 0.3333, 0.5, 0.261], ["H", 0.5, 0.8333, 0.261], ["H", 0.6667, 0.6667, 0.261], ["H", 0.6667, 0.1667, 0.261], ["H", 0.8333, 0.5, 0.261], ["H", 0.0, 0.8333, 0.261], ["H", 1.0, 0.3333, 0.261], ["La", 0.5098, 0.1722, 0.7446], ["O", 0.5026, 0.4697, 0.6472], ["O", 0.3853, 0.8682, 0.8997], ["La", 0.215, 0.2474, 0.8754], ["O", 0.4716, 0.9676, 0.9572], ["O", 0.6576, 0.427, 0.7689], ["La", 0.5882, 0.5647, 0.8755], ["La", 0.6486, 0.453, 0.6819], ["O", 0.2143, 0.0452, 0.7631], ["La", 0.9258, 0.2858, 0.7383], ["O", 0.3023, 0.5752, 0.8401], ["O", 0.9902, 0.8049, 0.7861], ["O", 0.3993, 0.3797, 0.9088], ["O", 0.6901, 0.9603, 0.9103], ["O", 0.6298, 0.5927, 0.8153], ["O", 0.473, 0.4539, 0.7127], ["O", 0.3483, 0.6655, 0.957], ["O", 0.423, 0.3418, 0.8465], ["O", 0.9366, 0.4398, 0.8952], ["O", 0.3979, 0.4091, 0.7791], ["La", 0.0347, 0.8696, 0.867], ["O", 0.5118, 0.7481, 0.7626], ["O", 0.8469, 0.159, 0.6439], ["O", 0.1832, 0.3507, 0.9589], ["O", 0.7044, 0.3315, 0.6462], ["La", 0.287, 0.6739, 0.7371], ["La", 0.0397, 0.2114, 0.6755], ["La", 0.4321, 0.0378, 0.8643], ["O", 0.3552, 0.1291, 0.7083], ["La", 0.812, 0.0233, 0.8666], ["O", 0.0373, 0.0565, 0.841], ["La", 0.9796, 0.3002, 0.9306], ["O", 0.642, 0.8309, 0.9615], ["O", 0.7589, 0.0543, 0.7001], ["Hf", 0.5173, 0.3767, 0.8077], ["O", 0.7992, 0.8867, 0.7491], ["Hf", 0.5117, 0.8396, 0.931], ["O", 0.8779, 0.1187, 0.9629], ["Hf", 0.5288, 0.3576, 0.9389], ["O", 0.2514, 0.061, 0.8874], ["O", 0.7108, 0.3834, 0.829], ["Hf", 0.3388, 0.5006, 0.9338], ["O", 0.2002, 0.3854, 0.6462], ["La", 0.268, 0.95, 0.9332], ["O", 0.0022, 0.5413, 0.837], ["La", 0.8474, 0.92, 0.937], ["La", 0.2575, 0.9012, 0.7964], ["O", 0.7371, 0.9535, 0.8169], ["O", 0.2426, 0.6827, 0.7846], ["O", 0.5348, 0.038, 0.65], ["O", 0.9887, 0.0027, 0.6485], ["Hf", 0.724, 0.1876, 0.6728], ["La", 0.1916, 0.6368, 0.877], ["O", 0.3694, 0.1786, 0.9573], ["La", 0.3399, 0.9432, 0.6843], ["O", 0.9529, 0.4373, 0.7732], ["O", 0.1911, 0.4423, 0.9024], ["Hf", 0.6419, 0.9216, 0.735], ["La", 0.9031, 0.5883, 0.9339], ["O", 0.6716, 0.462, 0.906], ["O", 0.7974, 0.793, 0.8796], ["O", 0.8276, 0.7163, 0.9606], ["O", 0.5781, 0.753, 0.7068], ["O", 0.4953, 0.4918, 0.9605], ["O", 0.9238, 0.2661, 0.8365], ["La", 0.7933, 0.8382, 0.6779], ["O", 0.0796, 0.7504, 0.902], ["O", 0.4756, 0.6637, 0.9068], ["O", 0.4745, 0.1671, 0.7983], ["O", 0.9958, 0.4782, 0.96], ["O", 0.269, 0.6786, 0.6808], ["O", 0.8015, 0.6635, 0.7102], ["La", 0.618, 0.6074, 0.7483], ["O", 0.0516, 0.0863, 0.7137], ["La", 0.0235, 0.8815, 0.7356], ["O", 0.1299, 0.7597, 0.7164], ["La", 0.0332, 0.6141, 0.6778], ["O", 0.6992, 0.107, 0.7585], ["La", 0.8652, 0.5645, 0.7968], ["O", 0.6196, 0.7768, 0.6457], ["O", 0.2152, 0.8606, 0.8439], ["O", 0.9245, 0.3554, 0.6863], ["Hf", 0.8418, 0.3661, 0.8579], ["La", 0.6761, 0.1364, 0.8081], ["O", 0.4742, 0.9339, 0.8213], ["La", 0.1177, 0.4399, 0.807], ["O", 0.9943, 0.1133, 0.9017], ["La", 0.2533, 0.2641, 0.7407], ["O", 0.8369, 0.6523, 0.65], ["O", 0.1121, 0.7988, 0.9625], ["O", 0.6812, 0.159, 0.8632], ["O", 0.1828, 0.425, 0.7206], ["O", 0.1624, 0.8173, 0.6484], ["La", 0.4961, 0.735, 0.8122], ["O", 0.0498, 0.2319, 0.7735], ["La", 0.3971, 0.5677, 0.6771], ["La", 0.9465, 0.0074, 0.7944], ["O", 0.6888, 0.3628, 0.9598], ["O", 0.6594, 0.2634, 0.7054], ["O", 0.4524, 0.9264, 0.7281]]}, "structure_after_r2scan": {"lattice_angstrom": [[9.567, 5.524, 0.0], [-9.567, 5.524, 0.0], [0.0, 0.0, 46.171]], "sites_fractional": [["Ga", 0.9985, 0.4953, 0.5999], ["Ga", 0.165, 0.8368, 0.6106], ["Ga", 0.9973, 0.9992, 0.6113], ["Ga", 0.1765, 0.3492, 0.6079], ["Ga", 0.336, 0.6671, 0.6022], ["Ga", 0.3358, 0.1696, 0.6015], ["Ga", 0.5069, 0.501, 0.6094], ["Ga", 0.6625, 0.8257, 0.6092], ["Ga", 0.5061, 0.0071, 0.6109], ["Ga", 0.6735, 0.3323, 0.6073], ["Ga", 0.8381, 0.6675, 0.6107], ["Ga", 0.832, 0.1598, 0.6064], ["N", 0.1671, 0.6673, 0.5944], ["N", 0.3349, 0.0003, 0.595], ["N", 0.1681, 0.1731, 0.5955], ["N", 0.3441, 0.506, 0.5923], ["N", 0.4995, 0.8381, 0.5945], ["N", 0.5055, 0.3336, 0.5935], ["N", 0.6711, 0.6638, 0.5941], ["N", 0.8306, 0.9923, 0.5938], ["N", 0.6684, 0.1651, 0.5928], ["N", 0.8359, 0.5019, 0.5926], ["N", 0.0023, 0.8367, 0.5949], ["N", 0.0015, 0.3302, 0.5926], ["Ga", 0.1673, 0.6687, 0.5506], ["Ga", 0.334, 0.9984, 0.5518], ["Ga", 0.1643, 0.1663, 0.5519], ["Ga", 0.3354, 0.4998, 0.5506], ["Ga", 0.5026, 0.8364, 0.5517], ["Ga", 0.5022, 0.3352, 0.5511], ["Ga", 0.6678, 0.6666, 0.5524], ["Ga", 0.8328, 0.9978, 0.5521], ["Ga", 0.6665, 0.1662, 0.5515], ["Ga", 0.8316, 0.5011, 0.5507], ["Ga", 0.9991, 0.8336, 0.5529], ["Ga", 0.9995, 0.3308, 0.5505], ["N", 0.0, 0.5, 0.5376], ["N", 0.1667, 0.8333, 0.5376], ["N", 0.0, 0.0, 0.5376], ["N", 0.1667, 0.3333, 0.5376], ["N", 0.3333, 0.6667, 0.5376], ["N", 0.3333, 0.1667, 0.5376], ["N", 0.5, 0.5, 0.5376], ["N", 0.6667, 0.8333, 0.5376], ["N", 0.5, 0.0, 0.5376], ["N", 0.6667, 0.3333, 0.5376], ["N", 0.8333, 0.6667, 0.5376], ["N", 0.8333, 0.1667, 0.5376], ["Ga", 0.0, 0.5, 0.4952], ["Ga", 0.1667, 0.8333, 0.4952], ["Ga", 0.0, 0.0, 0.4952], ["Ga", 0.1667, 0.3333, 0.4952], ["Ga", 0.3333, 0.6667, 0.4952], ["Ga", 0.3333, 0.1667, 0.4952], ["Ga", 0.5, 0.5, 0.4952], ["Ga", 0.6667, 0.8333, 0.4952], ["Ga", 0.5, 0.0, 0.4952], ["Ga", 0.6667, 0.3333, 0.4952], ["Ga", 0.8333, 0.6667, 0.4952], ["Ga", 0.8333, 0.1667, 0.4952], ["N", 0.1667, 0.6667, 0.4813], ["N", 0.3333, 1.0, 0.4813], ["N", 0.1667, 0.1667, 0.4813], ["N", 0.3333, 0.5, 0.4813], ["N", 0.5, 0.8333, 0.4813], ["N", 0.5, 0.3333, 0.4813], ["N", 0.6667, 0.6667, 0.4813], ["N", 0.8333, 1.0, 0.4813], ["N", 0.6667, 0.1667, 0.4813], ["N", 0.8333, 0.5, 0.4813], ["N", 0.0, 0.8333, 0.4813], ["N", 1.0, 0.3333, 0.4813], ["Ga", 0.1667, 0.6667, 0.4389], ["Ga", 0.3333, 1.0, 0.4389], ["Ga", 0.1667, 0.1667, 0.4389], ["Ga", 0.3333, 0.5, 0.4389], ["Ga", 0.5, 0.8333, 0.4389], ["Ga", 0.5, 0.3333, 0.4389], ["Ga", 0.6667, 0.6667, 0.4389], ["Ga", 0.8333, 1.0, 0.4389], ["Ga", 0.6667, 0.1667, 0.4389], ["Ga", 0.8333, 0.5, 0.4389], ["Ga", 0.0, 0.8333, 0.4389], ["Ga", 1.0, 0.3333, 0.4389], ["N", 0.0, 0.5, 0.4251], ["N", 0.1667, 0.8333, 0.4251], ["N", 0.0, 0.0, 0.4251], ["N", 0.1667, 0.3333, 0.4251], ["N", 0.3333, 0.6667, 0.4251], ["N", 0.3333, 0.1667, 0.4251], ["N", 0.5, 0.5, 0.4251], ["N", 0.6667, 0.8333, 0.4251], ["N", 0.5, 0.0, 0.4251], ["N", 0.6667, 0.3333, 0.4251], ["N", 0.8333, 0.6667, 0.4251], ["N", 0.8333, 0.1667, 0.4251], ["Ga", 0.0, 0.5, 0.3827], ["Ga", 0.1667, 0.8333, 0.3827], ["Ga", 0.0, 0.0, 0.3827], ["Ga", 0.1667, 0.3333, 0.3827], ["Ga", 0.3333, 0.6667, 0.3827], ["Ga", 0.3333, 0.1667, 0.3827], ["Ga", 0.5, 0.5, 0.3827], ["Ga", 0.6667, 0.8333, 0.3827], ["Ga", 0.5, 0.0, 0.3827], ["Ga", 0.6667, 0.3333, 0.3827], ["Ga", 0.8333, 0.6667, 0.3827], ["Ga", 0.8333, 0.1667, 0.3827], ["N", 0.1667, 0.6667, 0.3688], ["N", 0.3333, 1.0, 0.3688], ["N", 0.1667, 0.1667, 0.3688], ["N", 0.3333, 0.5, 0.3688], ["N", 0.5, 0.8333, 0.3688], ["N", 0.5, 0.3333, 0.3688], ["N", 0.6667, 0.6667, 0.3688], ["N", 0.8333, 1.0, 0.3688], ["N", 0.6667, 0.1667, 0.3688], ["N", 0.8333, 0.5, 0.3688], ["N", 0.0, 0.8333, 0.3688], ["N", 1.0, 0.3333, 0.3688], ["H", 0.3333, 1.0, 0.3467], ["H", 0.1667, 0.1667, 0.3467], ["H", 0.3333, 0.5, 0.3467], ["H", 0.5, 0.8333, 0.3467], ["H", 0.6667, 0.6667, 0.3467], ["H", 0.6667, 0.1667, 0.3467], ["H", 0.8333, 0.5, 0.3467], ["H", 0.0, 0.8333, 0.3467], ["H", 1.0, 0.3333, 0.3467], ["Ga", 0.9985, 0.4979, 0.9997], ["Ga", 0.158, 0.8269, 0.0008], ["Ga", 0.9967, 0.0022, 0.0076], ["Ga", 0.1654, 0.3365, 0.9989], ["Ga", 0.3319, 0.6684, 0.9983], ["Ga", 0.3379, 0.1685, 0.9983], ["Ga", 0.4982, 0.5003, 0.0014], ["Ga", 0.6567, 0.8284, 0.0005], ["Ga", 0.4958, 0.9972, 0.9977], ["Ga", 0.6722, 0.338, 0.9995], ["Ga", 0.8297, 0.6752, 0.9995], ["Ga", 0.8372, 0.1584, 0.9996], ["N", 0.1656, 0.6638, 0.0138], ["N", 0.3297, 0.9989, 0.0128], ["N", 0.1692, 0.1694, 0.0126], ["N", 0.3318, 0.5018, 0.0138], ["N", 0.4942, 0.8337, 0.0142], ["N", 0.5009, 0.3331, 0.0139], ["N", 0.6614, 0.6659, 0.0147], ["N", 0.8252, 0.9908, 0.0163], ["N", 0.6684, 0.1652, 0.0114], ["N", 0.8353, 0.5078, 0.0136], ["N", 0.9973, 0.8355, 0.0157], ["N", 0.998, 0.3303, 0.0142], ["Ga", 0.167, 0.6657, 0.0558], ["Ga", 0.3333, 1.0, 0.0553], ["Ga", 0.1695, 0.1694, 0.0562], ["Ga", 0.3333, 0.5012, 0.0558], ["Ga", 0.4985, 0.8332, 0.0559], ["Ga", 0.5005, 0.3334, 0.0559], ["Ga", 0.6663, 0.6668, 0.0564], ["Ga", 0.8305, 0.9987, 0.0577], ["Ga", 0.6666, 0.166, 0.0549], ["Ga", 0.8339, 0.5014, 0.0556], ["Ga", 0.9995, 0.8319, 0.0574], ["Ga", 0.9999, 0.3333, 0.0559], ["N", 0.0, 0.5, 0.0701], ["N", 0.1667, 0.8333, 0.0701], ["N", 0.0, 0.0, 0.0701], ["N", 0.1667, 0.3333, 0.0701], ["N", 0.3333, 0.6667, 0.0701], ["N", 0.3333, 0.1667, 0.0701], ["N", 0.5, 0.5, 0.0701], ["N", 0.6667, 0.8333, 0.0701], ["N", 0.5, 0.0, 0.0701], ["N", 0.6667, 0.3333, 0.0701], ["N", 0.8333, 0.6667, 0.0701], ["N", 0.8333, 0.1667, 0.0701], ["Ga", 0.0, 0.5, 0.1125], ["Ga", 0.1667, 0.8333, 0.1125], ["Ga", 0.0, 0.0, 0.1125], ["Ga", 0.1667, 0.3333, 0.1125], ["Ga", 0.3333, 0.6667, 0.1125], ["Ga", 0.3333, 0.1667, 0.1125], ["Ga", 0.5, 0.5, 0.1125], ["Ga", 0.6667, 0.8333, 0.1125], ["Ga", 0.5, 0.0, 0.1125], ["Ga", 0.6667, 0.3333, 0.1125], ["Ga", 0.8333, 0.6667, 0.1125], ["Ga", 0.8333, 0.1667, 0.1125], ["N", 0.1667, 0.6667, 0.1264], ["N", 0.3333, 1.0, 0.1264], ["N", 0.1667, 0.1667, 0.1264], ["N", 0.3333, 0.5, 0.1264], ["N", 0.5, 0.8333, 0.1264], ["N", 0.5, 0.3333, 0.1264], ["N", 0.6667, 0.6667, 0.1264], ["N", 0.8333, 1.0, 0.1264], ["N", 0.6667, 0.1667, 0.1264], ["N", 0.8333, 0.5, 0.1264], ["N", 0.0, 0.8333, 0.1264], ["N", 1.0, 0.3333, 0.1264], ["Ga", 0.1667, 0.6667, 0.1688], ["Ga", 0.3333, 1.0, 0.1688], ["Ga", 0.1667, 0.1667, 0.1688], ["Ga", 0.3333, 0.5, 0.1688], ["Ga", 0.5, 0.8333, 0.1688], ["Ga", 0.5, 0.3333, 0.1688], ["Ga", 0.6667, 0.6667, 0.1688], ["Ga", 0.8333, 1.0, 0.1688], ["Ga", 0.6667, 0.1667, 0.1688], ["Ga", 0.8333, 0.5, 0.1688], ["Ga", 0.0, 0.8333, 0.1688], ["Ga", 1.0, 0.3333, 0.1688], ["N", 0.0, 0.5, 0.1826], ["N", 0.1667, 0.8333, 0.1826], ["N", 0.0, 0.0, 0.1826], ["N", 0.1667, 0.3333, 0.1826], ["N", 0.3333, 0.6667, 0.1826], ["N", 0.3333, 0.1667, 0.1826], ["N", 0.5, 0.5, 0.1826], ["N", 0.6667, 0.8333, 0.1826], ["N", 0.5, 0.0, 0.1826], ["N", 0.6667, 0.3333, 0.1826], ["N", 0.8333, 0.6667, 0.1826], ["N", 0.8333, 0.1667, 0.1826], ["Ga", 0.0, 0.5, 0.225], ["Ga", 0.1667, 0.8333, 0.225], ["Ga", 0.0, 0.0, 0.225], ["Ga", 0.1667, 0.3333, 0.225], ["Ga", 0.3333, 0.6667, 0.225], ["Ga", 0.3333, 0.1667, 0.225], ["Ga", 0.5, 0.5, 0.225], ["Ga", 0.6667, 0.8333, 0.225], ["Ga", 0.5, 0.0, 0.225], ["Ga", 0.6667, 0.3333, 0.225], ["Ga", 0.8333, 0.6667, 0.225], ["Ga", 0.8333, 0.1667, 0.225], ["N", 0.1667, 0.6667, 0.2389], ["N", 0.3333, 1.0, 0.2389], ["N", 0.1667, 0.1667, 0.2389], ["N", 0.3333, 0.5, 0.2389], ["N", 0.5, 0.8333, 0.2389], ["N", 0.5, 0.3333, 0.2389], ["N", 0.6667, 0.6667, 0.2389], ["N", 0.8333, 1.0, 0.2389], ["N", 0.6667, 0.1667, 0.2389], ["N", 0.8333, 0.5, 0.2389], ["N", 0.0, 0.8333, 0.2389], ["N", 1.0, 0.3333, 0.2389], ["H", 0.3333, 1.0, 0.261], ["H", 0.1667, 0.1667, 0.261], ["H", 0.3333, 0.5, 0.261], ["H", 0.5, 0.8333, 0.261], ["H", 0.6667, 0.6667, 0.261], ["H", 0.6667, 0.1667, 0.261], ["H", 0.8333, 0.5, 0.261], ["H", 0.0, 0.8333, 0.261], ["H", 1.0, 0.3333, 0.261], ["La", 0.503, 0.1908, 0.7445], ["O", 0.4849, 0.4635, 0.6476], ["O", 0.3801, 0.88, 0.9001], ["La", 0.206, 0.2549, 0.8747], ["O", 0.4674, 0.9732, 0.9582], ["O", 0.6505, 0.4444, 0.7707], ["La", 0.5843, 0.5775, 0.8771], ["La", 0.6513, 0.4719, 0.6801], ["O", 0.165, 0.0552, 0.7703], ["La", 0.9167, 0.2682, 0.7383], ["O", 0.2888, 0.5607, 0.843], ["O", 0.9532, 0.7916, 0.7808], ["O", 0.3927, 0.3865, 0.909], ["O", 0.6881, 0.9778, 0.9115], ["O", 0.594, 0.5861, 0.825], ["O", 0.4785, 0.4555, 0.7143], ["O", 0.3464, 0.6719, 0.958], ["O", 0.4122, 0.296, 0.8475], ["O", 0.9301, 0.4435, 0.8954], ["O", 0.3822, 0.4126, 0.7835], ["La", 0.0243, 0.8764, 0.8679], ["O", 0.4997, 0.7482, 0.764], ["O", 0.8368, 0.1538, 0.6452], ["O", 0.1819, 0.3593, 0.9597], ["O", 0.707, 0.34, 0.6454], ["La", 0.2528, 0.6635, 0.7407], ["La", 0.0469, 0.2346, 0.6738], ["La", 0.4195, 0.0689, 0.8623], ["O", 0.294, 0.0892, 0.7159], ["La", 0.8031, 0.0358, 0.8666], ["O", 0.0217, 0.0613, 0.8421], ["La", 0.9739, 0.2991, 0.9307], ["O", 0.6391, 0.8377, 0.9614], ["O", 0.7211, 0.052, 0.7013], ["Hf", 0.5134, 0.3844, 0.8099], ["O", 0.7868, 0.9081, 0.7485], ["Hf", 0.5079, 0.8515, 0.9305], ["O", 0.8939, 0.1191, 0.9648], ["Hf", 0.521, 0.36, 0.9384], ["O", 0.2333, 0.0653, 0.8898], ["O", 0.7075, 0.3942, 0.8273], ["Hf", 0.3345, 0.508, 0.9342], ["O", 0.1907, 0.424, 0.6439], ["La", 0.2615, 0.9526, 0.9328], ["O", 0.9979, 0.5491, 0.8373], ["La", 0.8394, 0.9158, 0.935], ["La", 0.2578, 0.9164, 0.7952], ["O", 0.7206, 0.9518, 0.8181], ["O", 0.2424, 0.691, 0.7893], ["O", 0.525, 0.0414, 0.6498], ["O", 0.9947, 0.0168, 0.65], ["Hf", 0.7128, 0.1925, 0.6727], ["La", 0.1851, 0.6406, 0.878], ["O", 0.3649, 0.1819, 0.958], ["La", 0.3399, 0.9426, 0.6872], ["O", 0.9833, 0.4633, 0.7668], ["O", 0.1836, 0.4495, 0.904], ["Hf", 0.6155, 0.9244, 0.738], ["La", 0.8957, 0.5882, 0.9336], ["O", 0.6668, 0.4656, 0.9065], ["O", 0.7915, 0.8006, 0.8851], ["O", 0.8262, 0.7207, 0.9615], ["O", 0.5614, 0.7614, 0.7083], ["O", 0.4908, 0.4945, 0.9609], ["O", 0.9128, 0.272, 0.837], ["La", 0.7793, 0.8732, 0.6817], ["O", 0.0714, 0.7543, 0.9022], ["O", 0.47, 0.6732, 0.9075], ["O", 0.4672, 0.1712, 0.7958], ["O", 0.9827, 0.4737, 0.9607], ["O", 0.2697, 0.6928, 0.6844], ["O", 0.7909, 0.6897, 0.7082], ["La", 0.6239, 0.6283, 0.7477], ["O", 0.0274, 0.12, 0.7152], ["La", 0.0323, 0.9078, 0.7328], ["O", 0.1106, 0.7551, 0.7178], ["La", 0.0314, 0.6194, 0.6775], ["O", 0.6839, 0.1212, 0.7585], ["La", 0.8759, 0.5654, 0.7927], ["O", 0.6153, 0.7779, 0.6466], ["O", 0.2041, 0.8885, 0.8412], ["O", 0.9084, 0.352, 0.6882], ["Hf", 0.8339, 0.3769, 0.8577], ["La", 0.6651, 0.1356, 0.809], ["O", 0.4609, 0.9412, 0.8229], ["La", 0.1133, 0.4395, 0.8081], ["O", 0.989, 0.1224, 0.9014], ["La", 0.2463, 0.2766, 0.7444], ["O", 0.8493, 0.6462, 0.6491], ["O", 0.1097, 0.7998, 0.963], ["O", 0.6703, 0.1729, 0.8639], ["O", 0.1926, 0.4341, 0.7179], ["O", 0.1698, 0.827, 0.6492], ["La", 0.4764, 0.7357, 0.8138], ["O", 0.0423, 0.2404, 0.7756], ["La", 0.3899, 0.5734, 0.6804], ["La", 0.9409, 0.0071, 0.7944], ["O", 0.6793, 0.3682, 0.9605], ["O", 0.6158, 0.2548, 0.7009], ["O", 0.4253, 0.9263, 0.7345]]}, "definitions": "The barrier for holes is the channel's valence edge less the insulator's, and that for electrons is the insulator's conduction edge less the channel's. By our own rule, the glass's valence edge passes over one filled level for every 20 anions, which in oxides usually puts it 0.2 to 0.7 eV under the highest, and with nitrogen can put it further. Its conduction edge passes over up to as many empty levels that are spread over fewer than ten atoms.", "run_times": ["r²SCAN and HSE06 on the channel's crystal (4 atoms): 11 s on 16 vCPUs (Intel Xeon).", "melt, quench and vibrations of the glass with PET-MAD, 6 runs (91 atoms): 1,328 to 1,493 s each on 4 vCPUs (AMD EPYC).", "r²SCAN relaxation of the glass in the DFT code, 6 runs (91 atoms): 168 to 348 s each on 16 vCPUs (AMD EPYC, Intel Xeon).", "levels of the glass in the DFT code, once with HSE06 and twice with dielectric-dependent PBE0, 6 runs (91 atoms): 283 to 843 s each on 16 vCPUs (AMD EPYC, Intel Xeon).", "melt and quench of the insulator on the channel with PET-MAD, 10 runs (268 atoms): 1,113 to 5,757 s each on 16 vCPUs (AMD EPYC).", "r²SCAN relaxation of the stack in the DFT code, 10 runs (358 atoms): 402 to 1,560 s each on 16 vCPUs (Intel Xeon)."]}